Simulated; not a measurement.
{"formula": "SrTe2", "space_group": "Pnma", "property": "band gap", "method": {"name": "HSE06, without phonons or spin–orbit coupling, but for the values that name the coupling", "program": "dft", "known_error": "In our tests on 27 semiconductors to which it gave under 1 eV, HSE06 missed the measured gap by 0.2 eV on average."}, "notes": ["HSE06's band edges were sought on its k-mesh, at points where the ground state's bands lie at or near their edges, and where its own levels pointed to a narrower gap. So a place that symmetry doesn't fix is usually taken from those bands, and is only rough.", "The change that spin–orbit coupling makes to the gap is from HSE06 made self-consistent with it.", "In our tests on 16 gaps under 4 eV, HSE06 with the coupling was 0.2 eV narrower than measured on average, and it can be 1 eV narrower in an ionic crystal.", "Coordinates of k are in the reciprocal axes of the conventional cell."], "structure": {"cell": {"a": 8.038, "b": 4.42, "c": 11.132}, "sites": [["Sr", "4c", 0.1926, 0.25, 0.1495], ["Te", "4c", 0.1084, 0.25, 0.4541], ["Te", "4c", 0.12, 0.25, 0.8396]], "relaxed_in": "r²SCAN+rVV10", "starting_structure": "a calculated one from the Alexandria database"}, "values": {"band_gap_eV": 0.97, "gap_type": "indirect", "valence_top_at": "near k = (0.01, 0.14, 0)", "conduction_bottom_at": "near k = (0.33, 0, 0)", "least_direct_gap_eV": 1.06, "least_direct_gap_at": "near k = (0.33, 0, 0)", "band_gap_with_spin_orbit_eV": 0.79, "gap_type_with_spin_orbit": "indirect, but nearly direct", "least_direct_gap_with_spin_orbit_eV": 0.81}, "ground_state": {"method": "r²SCAN+rVV10", "program": "dft", "energy_above_hull_meV_per_atom": 33, "band_gap_eV": 0.77, "band_gap_with_spin_orbit_eV": 0.6, "magnetic_order": "none"}, "notes_on_the_results": {"notes": ["The remaining notes are on the crystal's structure and ground state.", "Another structure of this formula, one built by analogy with a form of BaTe₂, in space group I4/mcm, lies 20 meV per atom below the crystal."]}, "run_times": {"this_property": ["HSE06 single point with band energies (12 atoms, 54 k-points, bands at 5 k-points): 26 s on 32 vCPUs (AMD EPYC).", "HSE06 single point with band energies (12 atoms, 8 k-points, bands at 3 k-points): 13 s on 16 vCPUs (AMD EPYC).", "HSE06+SOC single point with band energies (12 atoms, 8 k-points, bands at 3 k-points): 48 s on 32 vCPUs (AMD EPYC).", "Together these used 43 vCPU-minutes."]}}